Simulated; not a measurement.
{"formula": "BaHfN2", "space_group": "P4/nmm", "property": "point defect", "of": {"defect": "Ba vacancy"}, "method": {"name": "HSE06 supercell at one k-point, with the atoms held where r²SCAN left them after a search in PBEsol, and corrected for its size", "program": "VASP 6.6.1, with our DFT code for the band gap and the permittivities, and pydefect 0.10.1 for the correction", "known_error": "This sort of defect wasn't checked systematically, but donors' levels deeper than 0.1 eV were 0.3 eV from measured ones on average, and anion vacancies' 0.5 eV; it binds localised holes less deeply than our study in r²SCAN, by up to 2 eV in the widest gaps."}, "notes": ["Charges from +2 to −2 were calculated, in a supercell of 64 atoms whose images lie 11.7 Å apart. There, at one mean-value k-point, away from Γ, VASP relaxed 13 defect structures with PBEsol, and then, with r²SCAN, the best at each charge that the defect held. A relaxation stops, often at its first step in the second functional, once it is predicted to gain under 4 meV more in the first or 8 meV in the second, and that gain is counted. One that runs out of steps may have up to 50 meV left. The size correction (after Kumagai and Oba) uses a static permittivity of 20 to 31 by axis.", "At a charge of 0 or above, the vacancy's holes can bond the anions around it in many ways. So further starting structures brought those anions together, or moved one towards the empty site. The most promising new structures, if any, were also relaxed in r²SCAN, and count where it finds them clearly lower. A still lower one isn't ruled out.", "The remaining notes are on the crystal's structure and ground state.", "The gap in r²SCAN is typically 20 to 30% too narrow, by our tests."], "caution": "Some of these results are doubtful; see the notes after them.", "values": {"host_band_gap_eV": 2.29, "stable_charges": [0, -1, -2], "further_charges_may_be_stable": true, "transition_levels": [{"charges": "0/-1", "above_valence_band_eV": null, "below_conduction_band_eV": null}, {"charges": "-1/-2", "above_valence_band_eV": 0.42, "below_conduction_band_eV": 1.87}]}, "structure": {"origin_choice": 2, "cell": {"a": 4.132, "c": 8.394}, "sites": [["Ba", "2c", 0.25, 0.25, 0.3486], ["Hf", "2c", 0.25, 0.25, 0.9145], ["N", "2a", 0.75, 0.25, 0], ["N", "2c", 0.25, 0.25, 0.679]], "relaxed_in": "r²SCAN", "starting_structure": "a calculated one from the Materials Project"}, "ground_state": {"method": "r²SCAN", "program": "our DFT code", "energy_above_hull_meV_per_atom": 0, "magnetic_order": "none"}, "notes_on_the_results": {"notes": ["VASP then ran HSE06 on three of the defect's structures and on the perfect cell, with the atoms held. Those are the states that were stable in r²SCAN or might become so, and the hybrid hasn't tested any other charge. The valence-band top is the perfect cell's highest level, moved by r²SCAN's step from its k-point to the true top, and the gap of 2.3 eV is HSE06's by our DFT code. These values leave out spin–orbit coupling, which narrows the ground state's gap by 0.07 eV.", "As the Fermi level rises through the gap, the defect's charge goes from 0 to −1, then −2. (0/−1) isn't settled: at a charge of 0, a further hole may well be held like the one before it, but this method can't show by how much. (−1/−2) lies 0.42 eV above the valence-band top and 1.87 eV below the conduction-band bottom. It isn't known whether the defect can turn positive.", "Counting from the valence-band top, the study from r²SCAN's energies, in the same gap, has (0/−1) not settled; (−1/−2) at 0.40 eV. That study's energy at a charge of −1 isn't plain r²SCAN's, whose self-interaction tends to spread a carrier. The trapped hole's energy is taken from its orbital, as calculated in the same structure without that carrier.", "At a charge of −2, its 5 nearest N (at first 2.77 to 2.93 Å away) move about 0.15 Å outwards. At a charge of −1, with one unpaired electron and 74% of the atoms' spin on two N, its 5 nearest N (at first 2.77 to 2.93 Å away) move about 0.2 Å outwards.", "With self-interaction taken out, the study in r²SCAN traps a hole 0.40 eV from the valence-band top, at a charge of −1. Methods can differ by half an eV or more on such a carrier, even on one structure.", "The study in r²SCAN has these doubts, which the hybrid hasn't tested. With the Fermi level at the valence-band top, Hf on Ba's site and a distant vacancy of Hf together cost 1.0 eV less, so there this vacancy may turn into such a pair."]}, "run_times": {"this_property": ["Our DFT code, r²SCAN single point (8 atoms, 64 k-points): 10 s on 4 vCPUs (Intel Xeon Platinum 8488C).", "Our DFT code, HSE06 single point with band energies (8 atoms, 64 k-points, bands at 1 k-point): 25 s on 16 vCPUs (AMD EPYC).", "Our DFT code, r²SCAN single point with band energies (8 atoms, 128 k-points, bands at 4 k-points): 8 s on 4 vCPUs (AMD EPYC).", "Our DFT code, r²SCAN DFPT Γ-point phonons, permittivity and Born charges with their ground state (8 atoms, 100 k-points, further k-points of its own for the field's response): 25 s on 16 vCPUs (AMD EPYC).", "pydefect, finite-size charge corrections, 18 runs: 2 to 3 s each on 4 vCPUs, summing to 40 s.", "Its runs, timed or not, include those on the perfect crystal, and the semilocal search for the defect's structures."]}}